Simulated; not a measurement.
{"formula": "Ba4MgSi2N6", "space_group": "Fddd", "property": "orbital make-up of the electronic states", "method": {"name": "r²SCAN, with Löwdin's projections of the states", "program": "our DFT code", "known_error": "In our tests on 61 crystals, our DFT code and VASP agreed within 0.05 eV on a centre and 1 point on a share nine times in ten, but another choice of orbitals often changes a share by 10 to 60% of itself, and typically moves a centre by 0.1 eV, or by 0.3 for an early metal's d and 0.7 for a metal's p."}, "notes": ["Our DFT code projects the states on free atoms' orbitals, made orthogonal by Löwdin's method, and our own script averages over energy, so counts and shares are approximate.", "A shell's centre is the mean energy of the middle 80% of its filled states, over all its element's atoms, and its marks are the means around their 10% and 90% points. Its count includes its share of the bonds, so a formally empty shell has one too.", "What a shell has below the lowest energy that is counted, as in the 2s bands of N, O and F, is left out, so its count can be short.", "Energies are from the valence-band top, and states are counted down to −12 eV, or −17 for Ba 5p. A shell may have gaps between its marks, so its centre is a mean and needn't be a level. Weight in a distant band can pull a mark far out, and the centre too.", "The shares of the highest filled and the lowest empty state are means over any states that are degenerate with them. Those within 0.3 eV can differ, since a flatter band nearby can outweigh that state.", "The rest of the states lies in shells that aren't named, such as most elements' outer s, or in no orbital, as between the atoms. Most metals' empty p shells aren't projected on, so their neighbours' counts and shares take in part of that weight.", "The empty d shell of Ba is projected on for the shares, and not for the counts.", "The d shell of Ba is wide enough to take in part of the neighbours' states, so its weight in the filled states can be too high.", "These states are calculated without spin–orbit coupling, which would split Ba 5p.", "The remaining notes are on the crystal's structure and ground state.", "The gap in r²SCAN is typically 20 to 30% too narrow, by our tests."], "values": {"filled_shells": {"Ba 5p": {"electrons_per_atom": 5.9, "centre_eV": -12.3, "lower_mark_eV": -13.7, "upper_mark_eV": -11.3}, "Si 3p": {"electrons_per_atom": 1.2, "centre_eV": -3.61, "lower_mark_eV": -7.3, "upper_mark_eV": -2.1}, "N 2p": {"electrons_per_atom": 4.7, "centre_eV": -1.93, "lower_mark_eV": -4.5, "upper_mark_eV": -0.4}}, "shares_within_0.3_eV_of_the_valence_band_top_percent": {"N 2p": 87, "Ba 5d": 8, "the rest": 5}, "shares_within_0.3_eV_of_the_conduction_band_bottom_percent": {"Ba 5d": 78, "N 2p": 9, "Si 3p": 1, "the rest": 13}, "shares_of_the_highest_filled_state_percent": {"N 2p": 89, "Ba 5d": 6, "the rest": 4}, "shares_of_the_lowest_empty_state_percent": {"Ba 5d": 82, "N 2p": 9, "Si 3p": 1, "the rest": 9}}, "structure": {"origin_choice": 2, "cell": {"a": 7.891, "b": 11.363, "c": 20.412}, "sites": [["Ba", "16g", 0.125, 0.125, 0.2938], ["Ba", "16g", 0.125, 0.125, 0.4749], ["Mg", "8a", 0.125, 0.125, 0.125], ["Si", "16e", 0.4671, 0.125, 0.125], ["N", "16f", 0.125, 0.5099, 0.125], ["N", "32h", 0.0855, 0.3705, 0.4431]], "relaxed_in": "r²SCAN", "starting_structure": "a calculated one from the Materials Project"}, "ground_state": {"method": "r²SCAN", "program": "our DFT code", "energy_above_hull_meV_per_atom": 0, "magnetic_order": "none"}, "notes_on_the_results": {"notes": ["The highest energy at which Ba 5p holds most of the states is −11.25 eV, and the next band begins 5.25 eV above that."]}, "run_times": {"this_property": ["Our DFT code, r²SCAN single point with density of states, 2 runs (26 atoms, 4×4×4 k-mesh, 9×9×9 k-mesh for the density of states): 80 to 91 s each on 16 vCPUs.", "Of these, the runs added for the analysis of the shells used 21 vCPU-minutes.", "Of these, the runs added for the analysis of the band edges used 24 vCPU-minutes."]}}